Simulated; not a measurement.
{"series": "A free film of ZrO2 with faces that come from the fluorite cube's {111}, 6 layers of cations thick, at its crystal's own lattice, bare", "what_changes": "the phase and its face", "about": "These values are gathered from the members' own records, and the series may have further members that aren't given here. A pair of members is compared in the methods that have both. The methods disagree on it if two put it in opposite orders, each by more than any stated margin, and it's otherwise too close to tell if one is within that margin. Signs are counted likewise. A percentage is null where the mean size is within the margin. Agreement between methods doesn't show that they're right.", "quantities": [{"quantity": "the mean surface energy of its two faces, in J/m²", "methods_and_checks": ["Single points, in VASP unless another code is named, on r²SCAN+rVV10 structures that the learned potential PET-MAD searched, at 0 K with static nuclei. One-shot HSE06 is HSE06's energy and levels on r²SCAN+rVV10's orbitals, without self-consistency. r²SCAN+rVV10's bare surface energies, as means over Wulff shapes, against 17 measured on oxides, nearly all by calorimetry on powders: 28% off on average (our mark is 25%), and 7 are too large in size; the changes between them are 79% off (mark 50%), and 37 of 49 go the right way. This missed our marks. The measurements disagree too: monoclinic ZrO2 has 3.45 J/m² by its heat of solution (Radha et al., 2009), and 1.93 by that of adsorbing water (Drazin and Castro, 2015). r²SCAN+rVV10's shifts of the outer atoms, against 18 from diffraction on TiO2, Al2O3, MgO and ZnO: 64% off on average (our mark is 40%), and 12 are too large in size; 16 of 18 have the right sign. This missed our marks. A search with twice the effort, from another seed, found a lower form, by over 0.02 J/m², in 0 of 40 bare films that keep their phase. The largest gain was 0.00 J/m², or 0% of their mean surface energy. The records give the forms so found, but a film with no such start may have missed as much."], "members": [{"member": "monoclinic (P2₁/c), (-111)", "r²SCAN+rVV10": 1.362, "r²SCAN": 1.139, "PBEsol": 1.081, "LDA": 1.293, "one-shot HSE06": 1.041}, {"member": "monoclinic (P2₁/c), (111)", "r²SCAN+rVV10": 1.566, "r²SCAN": 1.341, "PBEsol": 1.284, "LDA": 1.52, "one-shot HSE06": 1.244}, {"member": "polar orthorhombic (Pca2₁), (111)", "note": "Its faces have over 11 μC/cm² of uncancelled charge."}, {"member": "tetragonal (P4₂/nmc), (101)", "r²SCAN+rVV10": 1.463, "r²SCAN": 1.24, "PBEsol": 1.192, "LDA": 1.412, "one-shot HSE06": 1.162}], "agreement": {"margin": 0.02, "all methods": {"on_each_member's_sign": {"agree": 3, "disagree": 0}, "on_each_pair's_order": {"agree": 3, "disagree": 0}}, "r²SCAN against r²SCAN+rVV10": {"on_each_member's_sign": {"agree": 3, "disagree": 0}, "on_each_pair's_order": {"agree": 3, "disagree": 0}, "mean_difference": -0.224, "mean_absolute_difference_as_percent_of_the_mean_size": 15.3, "mean_absolute_difference_in_changes_between_members_as_percent_of_their_mean_size": 1.0}, "PBEsol against r²SCAN+rVV10": {"on_each_member's_sign": {"agree": 3, "disagree": 0}, "on_each_pair's_order": {"agree": 3, "disagree": 0}, "mean_difference": -0.278, "mean_absolute_difference_as_percent_of_the_mean_size": 19.0, "mean_absolute_difference_in_changes_between_members_as_percent_of_their_mean_size": 5.4}, "LDA against r²SCAN+rVV10": {"on_each_member's_sign": {"agree": 3, "disagree": 0}, "on_each_pair's_order": {"agree": 3, "disagree": 0}, "mean_difference": -0.0553, "mean_absolute_difference_as_percent_of_the_mean_size": 3.8, "mean_absolute_difference_in_changes_between_members_as_percent_of_their_mean_size": 11.3}, "one-shot HSE06 against r²SCAN+rVV10": {"on_each_member's_sign": {"agree": 3, "disagree": 0}, "on_each_pair's_order": {"agree": 3, "disagree": 0}, "mean_difference": -0.315, "mean_absolute_difference_as_percent_of_the_mean_size": 21.5, "mean_absolute_difference_in_changes_between_members_as_percent_of_their_mean_size": 10.3}}}, {"quantity": "the film's energy over the compound's usual crystal, in meV per cation", "methods_and_checks": ["Single points, in VASP unless another code is named, on r²SCAN+rVV10 structures that the learned potential PET-MAD searched, at 0 K with static nuclei. One-shot HSE06 is HSE06's energy and levels on r²SCAN+rVV10's orbitals, without self-consistency. r²SCAN+rVV10's bare surface energies, as means over Wulff shapes, against 17 measured on oxides, nearly all by calorimetry on powders: 28% off on average (our mark is 25%), and 7 are too large in size; the changes between them are 79% off (mark 50%), and 37 of 49 go the right way. This missed our marks. The measurements disagree too: monoclinic ZrO2 has 3.45 J/m² by its heat of solution (Radha et al., 2009), and 1.93 by that of adsorbing water (Drazin and Castro, 2015). r²SCAN+rVV10's shifts of the outer atoms, against 18 from diffraction on TiO2, Al2O3, MgO and ZnO: 64% off on average (our mark is 40%), and 12 are too large in size; 16 of 18 have the right sign. This missed our marks. A search with twice the effort, from another seed, found a lower form, by over 0.02 J/m², in 0 of 40 bare films that keep their phase. The largest gain was 0.00 J/m², or 0% of their mean surface energy. The records give the forms so found, but a film with no such start may have missed as much."], "members": [{"member": "monoclinic (P2₁/c), (-111)", "r²SCAN+rVV10": 314.4, "r²SCAN": 262.8, "PBEsol": 249.5, "LDA": 298.5, "one-shot HSE06": 240.3}, {"member": "monoclinic (P2₁/c), (111)", "r²SCAN+rVV10": 402.5, "r²SCAN": 344.7, "PBEsol": 329.9, "LDA": 390.7, "one-shot HSE06": 319.7}, {"member": "polar orthorhombic (Pca2₁), (111)", "note": "Its faces have over 11 μC/cm² of uncancelled charge.", "r²SCAN+rVV10": 420.1, "r²SCAN": 377.3, "PBEsol": 366.3, "LDA": 412.5, "one-shot HSE06": 364.7}, {"member": "tetragonal (P4₂/nmc), (101)", "r²SCAN+rVV10": 406.8, "r²SCAN": 373.1, "PBEsol": 360.6, "LDA": 388.7, "one-shot HSE06": 371.4}], "agreement": {"margin": 3.0, "all methods": {"on_each_member's_sign": {"agree": 4, "disagree": 0}, "on_each_pair's_order": {"agree": 4, "disagree": 1, "too_close_to_tell": 1}}, "r²SCAN against r²SCAN+rVV10": {"on_each_member's_sign": {"agree": 4, "disagree": 0}, "on_each_pair's_order": {"agree": 6, "disagree": 0}, "mean_difference": -46.5, "mean_absolute_difference_as_percent_of_the_mean_size": 12.0, "mean_absolute_difference_in_changes_between_members_as_percent_of_their_mean_size": 25.2}, "PBEsol against r²SCAN+rVV10": {"on_each_member's_sign": {"agree": 4, "disagree": 0}, "on_each_pair's_order": {"agree": 6, "disagree": 0}, "mean_difference": -59.4, "mean_absolute_difference_as_percent_of_the_mean_size": 15.4, "mean_absolute_difference_in_changes_between_members_as_percent_of_their_mean_size": 28.1}, "LDA against r²SCAN+rVV10": {"on_each_member's_sign": {"agree": 4, "disagree": 0}, "on_each_pair's_order": {"agree": 5, "disagree": 0, "too_close_to_tell": 1}, "mean_difference": -13.4, "mean_absolute_difference_as_percent_of_the_mean_size": 3.5, "mean_absolute_difference_in_changes_between_members_as_percent_of_their_mean_size": 11.1}, "one-shot HSE06 against r²SCAN+rVV10": {"on_each_member's_sign": {"agree": 4, "disagree": 0}, "on_each_pair's_order": {"agree": 5, "disagree": 1}, "mean_difference": -61.9, "mean_absolute_difference_as_percent_of_the_mean_size": 16.0, "mean_absolute_difference_in_changes_between_members_as_percent_of_their_mean_size": 50.1}}}, {"quantity": "the film's gap, in eV", "methods_and_checks": ["Single points, in VASP unless another code is named, on r²SCAN+rVV10 structures that the learned potential PET-MAD searched, at 0 K with static nuclei. One-shot HSE06 is HSE06's energy and levels on r²SCAN+rVV10's orbitals, without self-consistency. The crystals' ionisation energies in HSE06, one-shot or self-consistent, against 9 from photoemission on oxides and GaN: 7% off on average (our mark is 10%), and 3 are too large in size; the changes between them are 71% off (mark 50%), and 24 of 27 go the right way. This missed our marks. A search with twice the effort, from another seed, found a lower form, by over 0.02 J/m², in 0 of 40 bare films that keep their phase. The largest gain was 0.00 J/m², or 0% of their mean surface energy. The records give the forms so found, but a film with no such start may have missed as much. One-shot gaps are wider than self-consistent ones by 10% in TiO2, 32% in CeO2, and within 5% of them in our other compounds that had both."], "members": [{"member": "monoclinic (P2₁/c), (-111)", "r²SCAN+rVV10": 3.89, "one-shot HSE06": 5.08}, {"member": "monoclinic (P2₁/c), (111)", "r²SCAN+rVV10": 4.16, "one-shot HSE06": 5.35}, {"member": "polar orthorhombic (Pca2₁), (111)", "note": "Its faces have over 11 μC/cm² of uncancelled charge.", "r²SCAN+rVV10": 2.5, "one-shot HSE06": 3.71}, {"member": "tetragonal (P4₂/nmc), (101)", "r²SCAN+rVV10": 4.21, "one-shot HSE06": 5.44}], "agreement": {"margin": 0.05, "one-shot HSE06 against r²SCAN+rVV10": {"on_each_member's_sign": {"agree": 4, "disagree": 0}, "on_each_pair's_order": {"agree": 5, "disagree": 0, "too_close_to_tell": 1}, "mean_difference": 1.21, "mean_absolute_difference_as_percent_of_the_mean_size": 32.7, "mean_absolute_difference_in_changes_between_members_as_percent_of_their_mean_size": 2.6}}}, {"quantity": "the crystal's ionisation energy through the film's faces, as their mean, in eV", "methods_and_checks": ["Single points, in VASP unless another code is named, on r²SCAN+rVV10 structures that the learned potential PET-MAD searched, at 0 K with static nuclei. One-shot HSE06 is HSE06's energy and levels on r²SCAN+rVV10's orbitals, without self-consistency. The crystals' ionisation energies in HSE06, one-shot or self-consistent, against 9 from photoemission on oxides and GaN: 7% off on average (our mark is 10%), and 3 are too large in size; the changes between them are 71% off (mark 50%), and 24 of 27 go the right way. This missed our marks. A search with twice the effort, from another seed, found a lower form, by over 0.02 J/m², in 0 of 40 bare films that keep their phase. The largest gain was 0.00 J/m², or 0% of their mean surface energy. The records give the forms so found, but a film with no such start may have missed as much. One-shot gaps are wider than self-consistent ones by 10% in TiO2, 32% in CeO2, and within 5% of them in our other compounds that had both."], "members": [{"member": "monoclinic (P2₁/c), (-111)", "r²SCAN+rVV10": 7.16, "one-shot HSE06": 7.89}, {"member": "monoclinic (P2₁/c), (111)", "r²SCAN+rVV10": 7.23, "one-shot HSE06": 7.96}, {"member": "polar orthorhombic (Pca2₁), (111)", "note": "Its faces have over 11 μC/cm² of uncancelled charge."}, {"member": "tetragonal (P4₂/nmc), (101)", "r²SCAN+rVV10": 7.57, "one-shot HSE06": 8.29}], "agreement": {"margin": 0.05, "one-shot HSE06 against r²SCAN+rVV10": {"on_each_member's_sign": {"agree": 3, "disagree": 0}, "on_each_pair's_order": {"agree": 3, "disagree": 0}, "mean_difference": 0.727, "mean_absolute_difference_as_percent_of_the_mean_size": 9.9, "mean_absolute_difference_in_changes_between_members_as_percent_of_their_mean_size": 2.4}}}, {"quantity": "the mean surface stress, in N/m", "methods_and_checks": ["Single points, in VASP unless another code is named, on r²SCAN+rVV10 structures that the learned potential PET-MAD searched, at 0 K with static nuclei. One-shot HSE06 is HSE06's energy and levels on r²SCAN+rVV10's orbitals, without self-consistency. It hasn't been checked against measurements. A search with twice the effort, from another seed, found a lower form, by over 0.02 J/m², in 0 of 40 bare films that keep their phase. The largest gain was 0.00 J/m², or 0% of their mean surface energy. The records give the forms so found, but a film with no such start may have missed as much."], "members": [{"member": "monoclinic (P2₁/c), (-111)", "r²SCAN+rVV10": 2.9}, {"member": "monoclinic (P2₁/c), (111)", "r²SCAN+rVV10": 3.1}, {"member": "polar orthorhombic (Pca2₁), (111)", "note": "Its faces have over 11 μC/cm² of uncancelled charge."}, {"member": "tetragonal (P4₂/nmc), (101)", "r²SCAN+rVV10": 4.92}]}]}